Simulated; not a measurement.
{"series": "P on B's site in different crystals", "what_changes": "the host, in order of its band gap", "about": "These values are gathered from the members' own records, and the series may have further members that aren't given here. A pair of members is compared in the methods that have both. The methods disagree on it if two put it in opposite orders, each by more than any stated margin, and it's otherwise too close to tell if one is within that margin. Signs are counted likewise. A percentage is null where the mean size is within the margin. Agreement between methods doesn't show that they're right.", "quantities": [{"quantity": "the donor level, at which it stops being positive, in eV below the conduction-band bottom", "methods_and_checks": ["Each member is one guest atom in a supercell at one k-point, corrected for the cell's size, and usually by a larger cell in r²SCAN, which in narrow gaps has four. With VASP its structures were searched for in PBEsol and relaxed in r²SCAN, with rVV10 where that is named. The hybrids HSE06 and DD-RSH-CAM, in our DFT code, start mainly from those and from each other's, and r²SCAN's levels are set against HSE06's band edges, so the three aren't independent. Spin–orbit coupling is left out. Where an element has several sites, members may be on different ones. A value that isn't settled is left out, and the members' own records have further doubts. On 104 measured levels r²SCAN was 14% of the gap off on average, which passed our mark. It missed on 3d metals on a site and in Ge. On 105 measured levels HSE06 was 13% of the gap off on average, which passed our mark. It missed on 3d metals on a site, on interstitials and in Ge. On 98 measured levels DD-RSH-CAM was 16% of the gap off on average, which passed our mark. It missed on 3d metals on a site, on interstitials, in Ge, on single acceptors, on interstitial hydrogen and on 3d metals. The tests of the method as it's run here weren't blind: the calculation, and our rules for which values count, were refined after results on those cases had been seen, though nothing was fitted to them. In earlier blind tests against measurement, all three passed our mark on hydrogen and missed it on single donors, and r²SCAN passed it on 3d metals and missed it on single acceptors. A level in the gap is never negative, so the tally of signs says nothing here."], "members": [{"member": "BAs (F-43m)", "r²SCAN": 0.47, "HSE06": 0.48, "DD-RSH-CAM": 0.5}, {"member": "Al7BN8 (Cm)", "note": "It is (+2/0) in each method.", "r²SCAN": 1.64, "HSE06": 1.72, "DD-RSH-CAM": 1.96}, {"member": "BN (P6_3/mmc)", "r²SCAN+rVV10": 3.83, "HSE06": 3.92, "DD-RSH-CAM": 4.38}, {"member": "BN (F-43m)", "r²SCAN": 1.2, "HSE06": 1.42, "DD-RSH-CAM": 1.65}], "agreement": {"margin": 0.05, "all methods": {"on_each_member's_sign": {"agree": 4, "disagree": 0}, "on_each_pair's_order": {"agree": 6, "disagree": 0}}, "DD-RSH-CAM against HSE06": {"on_each_member's_sign": {"agree": 4, "disagree": 0}, "on_each_pair's_order": {"agree": 6, "disagree": 0}, "mean_difference": 0.237, "mean_absolute_difference_as_percent_of_the_mean_size": 12.6, "mean_absolute_difference_in_changes_between_members_as_percent_of_their_mean_size": 12.5}, "r²SCAN against HSE06": {"on_each_member's_sign": {"agree": 3, "disagree": 0}, "on_each_pair's_order": {"agree": 3, "disagree": 0}, "mean_difference": -0.103, "mean_absolute_difference_as_percent_of_the_mean_size": 8.6, "mean_absolute_difference_in_changes_between_members_as_percent_of_their_mean_size": 16.9}}}, {"quantity": "formation energy from the elements at 0 K, with the Fermi level in mid-gap, in eV", "methods_and_checks": ["The guest comes from its element at 0 K, and any atom that it replaces returns to its own, so no compound limits their chemical potentials. The Fermi level is in the middle of HSE06's gap, and each method has its own lowest charge there. The elements have r²SCAN's structures and magnetic orders in each method, but for weak moments and moves worth under 0.05 eV, and any change that r²SCAN found in a larger supercell is added in each. Unless it's noted otherwise, the r²SCAN and rev-vdW-DF2 values are VASP's, shifted by our DFT code's difference from it on single points in r²SCAN. The HSE06 value comes from the same code and supercells as its levels, with no dispersion forces. The rev-vdW-DF2 value comes from single points in VASP on r²SCAN's structures and spins, at each charge within 0.5 eV of the lowest in r²SCAN. HSE06's and rev-vdW-DF2's formation energies haven't been checked against measurements."], "members": [{"member": "BAs (F-43m)", "note": "The charge in mid-gap is +1 in r²SCAN, +2 in HSE06, +1 in rev-vdW-DF2.", "r²SCAN": 3.37, "HSE06": 3.29, "rev-vdW-DF2": 3.31}, {"member": "Al7BN8 (Cm)", "r²SCAN": 0.74, "HSE06": 0.73, "rev-vdW-DF2": 1.16}, {"member": "BN (P6_3/mmc)", "r²SCAN+rVV10": 3.74, "HSE06": 3.81, "rev-vdW-DF2": 3.71}, {"member": "BN (F-43m)", "r²SCAN": 6.13, "HSE06": 6.2, "rev-vdW-DF2": 6.58}], "agreement": {"margin": 0.1, "all methods": {"on_each_member's_sign": {"agree": 4, "disagree": 0}, "on_each_pair's_order": {"agree": 6, "disagree": 0}}, "rev-vdW-DF2 against HSE06": {"on_each_member's_sign": {"agree": 4, "disagree": 0}, "on_each_pair's_order": {"agree": 6, "disagree": 0}, "mean_difference": 0.182, "mean_absolute_difference_as_percent_of_the_mean_size": 6.6, "mean_absolute_difference_in_changes_between_members_as_percent_of_their_mean_size": 11.5}, "r²SCAN against HSE06": {"on_each_member's_sign": {"agree": 3, "disagree": 0}, "on_each_pair's_order": {"agree": 3, "disagree": 0}, "mean_difference": 0.00667, "mean_absolute_difference_as_percent_of_the_mean_size": 1.6, "mean_absolute_difference_in_changes_between_members_as_percent_of_their_mean_size": 2.7}}}]}